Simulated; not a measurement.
{"formula": "Ti8CoCu3", "space_group": "P4/mmm", "property": "orbital make-up of the electronic states", "method": {"name": "r²SCAN, with Löwdin's projections of the states", "program": "our DFT code", "known_error": "In our tests on 61 crystals, our DFT code and VASP agreed within 0.05 eV on a centre and 1 point on a share nine times in ten, but another choice of orbitals often changes a share by 10 to 60% of itself, and typically moves a centre by 0.1 eV, or by 0.3 for an early metal's d and 0.7 for a metal's p."}, "notes": ["Our DFT code projects the states on free atoms' orbitals, made orthogonal by Löwdin's method, and our own script averages over energy, so counts and shares are approximate.", "A shell's centre is the mean energy of the middle 80% of its filled states, over all its element's atoms, and its marks are the means around their 10% and 90% points. Its count includes its share of the bonds, so a formally empty shell has one too.", "Energies are from the Fermi level, and states are counted down to −12 eV, or −17 for Ti 3d. A shell may have gaps between its marks, so its centre is a mean and needn't be a level. Weight in a distant band can pull a mark far out, and the centre too.", "Densities of states are of both spins, and are converged to about 5%, except beside narrow peaks and in dips. Those at the Fermi level are averaged over about 0.1 eV, so beside a steep edge they take in its tail.", "The rest of the states lies in shells that aren't named, such as most elements' outer s, or in no orbital, as between the atoms. Most metals' empty p shells aren't projected on, so their neighbours' counts and shares take in part of that weight.", "The remaining notes are on the crystal's structure and ground state.", "r²SCAN puts the magnetic metals Cr, Fe and Co too low in energy beside many of their compounds, so one that has been made can seem unstable, most of all where that element is among its competing phases.", "r²SCAN can give a metal moments that are too large, or that the real one lacks, and can choose the wrong order."], "caution": "The crystal's structure or ground state is in some doubt; see the notes after the results.", "values": {"filled_shells": {"Ti 3d": {"electrons_per_atom": 3.0, "centre_eV": -1.43, "lower_mark_eV": -3.6, "upper_mark_eV": -0.4}, "Co 3d": {"electrons_per_atom": 7.8, "centre_eV": -2.39, "lower_mark_eV": -3.6, "upper_mark_eV": -1.1}, "Cu 3d": {"electrons_per_atom": 9.7, "centre_eV": -3.52, "lower_mark_eV": -4.1, "upper_mark_eV": -2.5}}, "states_at_the_fermi_level_per_eV_per_atom": 0.54, "mean_states_per_eV_per_atom_in_ranges_from_the_fermi_level": {"−1.5 to 0 eV": 1.1, "−0.3 to 0 eV": 0.55, "0 to 0.3 eV": 0.51, "0 to 1.5 eV": 1.2}, "shares_at_the_fermi_level_percent": {"Ti 3d": 62, "Co 3d": 5, "Cu 3d": 3, "the rest": 30}, "states_at_the_fermi_level_per_eV_per_atom_of_its_element": {"Ti 3d": 0.5, "Co 3d": 0.32, "Cu 3d": 0.07}}, "structure": {"cell": {"a": 2.947, "c": 20.743}, "sites": [["Ti", "2g", 0, 0, 0.1633], ["Ti", "2g", 0, 0, 0.3276], ["Ti", "2h", 0.5, 0.5, 0.0731], ["Ti", "2h", 0.5, 0.5, 0.4181], ["Co", "1a", 0, 0, 0], ["Cu", "1b", 0, 0, 0.5], ["Cu", "2h", 0.5, 0.5, 0.2455]], "relaxed_in": "r²SCAN", "starting_structure": "a calculated one, made by putting other elements into a structure from the Materials Project or the Crystallography Open Database and relaxing it with the learned potential PET-OMat"}, "ground_state": {"method": "r²SCAN", "program": "our DFT code", "energy_above_hull_meV_per_atom": 6, "magnetic_order": "antiferromagnetic", "kind_of_order_is_decided_in_this_method": false}, "notes_on_the_results": {"notes": ["Within 1.5 eV of the Fermi level the density of states, per eV and atom and averaged over about 0.1 eV, is highest (2.20) at +1.30 eV. Within 1.5 eV of the Fermi level it is lowest (0.51) at +0.15 eV.", "The remaining notes are on the crystal's structure and ground state.", "The magnetic order is undecided, since the lowest states are too close to rank with confidence."]}, "run_times": {"this_property": ["Our DFT code, r²SCAN single point with density of states (24 atoms, 432 k-points, 1,452-point k-mesh for the density of states, spin-polarised): 2.8 min on 16 vCPUs (AMD EPYC)."]}}